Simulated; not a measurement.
{"formula": "Ca3Ga3TaSi2O14", "space_group": "P321", "property": "the elastic constants, and the bulk, shear and Young's moduli", "method": {"name": "small strains, starting from the crystal as relaxed in PBE+D3", "program": "our DFT code", "run_in": "PBE+D3", "as_run": ["Our DFT code strained the relaxed crystal, in PBE+D3."], "in_general": "The cell is strained slightly along each independent direction, its atoms are relaxed, and the elastic constants are read from the stresses, in the ground state's own method and magnetic order. The moduli are Hill's means for a dense polycrystal at 0 K. They say how a perfect crystal gives at first, and nothing of when it yields or breaks. Our DFT code, VASP or ABINIT gives the forces and stresses, and our own scripts fit the constants to them. Outside our DFT code they also relax the atoms, and they correct VASP's stress for its cutoff."}, "notes": ["Our DFT code strained the relaxed crystal, in PBE+D3."], "structure": {"cell": {"a": 8.129, "c": 4.996}, "sites": [["Ca", "3e", 0.4236, 0, 0], ["Ga", "3f", 0.7452, 0, 0.5], ["Ta", "1a", 0, 0, 0], ["Si", "2d", "1/3", "2/3", 0.5515], ["O", "2d", "1/3", "2/3", 0.2299], ["O", "6g", 0.0829, 0.2257, 0.2358], ["O", "6g", 0.1543, 0.6774, 0.6934]], "relaxed_in": "PBE+D3", "starting_structure": "a measured one from the Crystallography Open Database"}, "values": {"bulk_modulus_in_GPa": 106, "shear_modulus_in_GPa": 36, "Young's_modulus_in_GPa": 98}, "notes_on_the_results": {"notes": ["Elastic constants in GPa (atoms relaxed under strains of about 1%, x along a and y in the plane of a and b): C₁₁ = 149, C₁₂ = 73.3, C₁₃ = 75.9, C₃₃ = 216, C₄₄ = 27.6, C₁₄ = −0.6.", "A polycrystal, by Hill's mean: bulk modulus 106 GPa, shear modulus 36.4 GPa, Young's modulus 98.1 GPa, Poisson's ratio 0.35."]}, "run_times": {"this_calculation": ["Our DFT code, PBE+D3 relaxation in a fixed cell for the elastic constants, 4 runs (23 atoms, 72 k-points): from 46 s to 87 s (both of those: 8 steps) on 16 vCPUs (AMD EPYC), summing to 4.0 min.", "Our DFT code, PBE+D3 relaxation in a fixed cell for the elastic constants (23 atoms, 72 k-points, 2 steps): 30 s on 4 vCPUs (Intel Xeon).", "Together these used 66 vCPU-minutes."]}}